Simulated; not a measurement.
{"formula": "K2NaZnF6", "space_group": "Fm-3m", "property": "band gap", "method": {"name": "HSE06, without phonons or spin–orbit coupling", "program": "The DFT code, with its own PAW data", "known_error": "We have no test on such magnets, and in our tests on 44 magnetic insulators of 3d metals HSE06 missed the measured gap by 0.7 eV on average."}, "notes": ["The remaining notes are on the crystal's structure and ground state.", "Without a U, r²SCAN can turn an insulating oxide or halide with moments into a metal.", "r²SCAN can give a metal moments that are too large, or that the real one lacks, and can choose the wrong order."], "caution": "The crystal's structure or ground state is in some doubt; see the notes after the results.", "structure": {"cell": {"a": 8.25}, "sites": [["K", "8c", 0.25, 0.25, 0.25], ["Na", "4a", 0, 0, 0], ["Zn", "4b", 0.5, 0.5, 0.5], ["F", "24e", 0.2662, 0, 0]], "relaxed_in": "r²SCAN", "starting_structure": "a calculated one from the Alexandria database"}, "values": {"band_gap_eV": 1.0, "gap_type": null, "least_direct_gap_eV": null, "sizes_of_the_largest_moments_within_atomic_spheres_μB": {"Zn": 0.31, "F": 0.12}}, "ground_state": {"method": "r²SCAN", "program": "dft", "energy_above_hull_meV_per_atom": 0, "band_gap_eV": 0.0, "magnetic_order": "ferromagnetic"}, "notes_on_the_results": {"notes": ["By itself the majority spin has a gap of 9.09 eV, and the minority spin one of 1.00.", "The band edges were sought over the whole zone, but the least direct gap wasn't.", "HSE06's state is the lowest that the DFT code found in a search among other orbitals, spin states and valences, in the ground state's cell and magnetic order.", "It lies 21 meV per atom below the state that HSE06 reaches without a search, which has no gap.", "Its orbitals appear to be complex ones, which carry currents even without spin–orbit coupling, since the DFT code gave up the symmetry between k and −k for them.", "Exact exchange can favour those in a structure that is held symmetric, whereas a distortion might favour real orbitals, with another gap.", "The search can miss a lower state, and doesn't try orders of the charges or orbitals that need a larger cell.", "The gap is from a k-mesh of 125 points, and changes by under 1% on one of 343.", "The structure was relaxed as a metal's, since r²SCAN leaves it no gap.", "The remaining notes are on the crystal's structure and ground state.", "The Zn ions lie on a symmetry axis and, by a rough count from the net moment, may have their d level partly filled. Uniform strains that split it led to no clearly lower state, but no run started from a Jahn–Teller distortion that alternates from ion to ion. So r²SCAN could have missed a gap that needs such a distortion, or an order of the orbitals or charges."]}, "run_times": {"this_property": ["HSE06 single point (10 atoms, 5×5×5 k-mesh, spin-polarised): 15 s on 16 vCPUs (Intel Xeon).", "HSE06 search for a lower state of the electrons (10 atoms, 5×5×5 k-mesh, spin-polarised): 7.0 min on 16 vCPUs (Intel Xeon).", "HSE06 single point with a search for the band edges (10 atoms, 5×5×5 k-mesh, spin-polarised): 2.1 min on 16 vCPUs (Intel Xeon).", "HSE06 single point with a search for the band edges, on a denser k-mesh (10 atoms, 7×7×7 k-mesh, spin-polarised): 2.5 min on 16 vCPUs (Intel Xeon).", "Together these used 3.1 vCPU-hours."]}}